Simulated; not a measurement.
{"film": "amorphous In₂O₃", "guest": "Sn", "method": "Plane-wave PAW DFT in our DFT code, at Γ, in fixed periodic cells with one added atom of the guest. Many starts were proposed by a learned potential, and r²SCAN found every structure here, with a cutoff of 330 eV, coarse grids and a held total spin. Energies are single points at those structures, with a free spin and the program's search for lower electronic states, in r²SCAN, r²SCAN+rVV10 and PBEsol at 570 eV, and in HSE06 and DD-PBE0 at 510 eV. (The cutoffs are smooth, and the program's warnings quote their upper ends, 10% higher.) Another method may prefer another site, spin or path than r²SCAN's. DD-PBE0 is PBE0 with 1/ε∞ of exact exchange, here 0.23. A full shell with a wide gap was tested for a magnetic state only in r²SCAN. There is no spin–orbit coupling, and no thermal or zero-point term. A cell's highest filled and lowest empty Kohn–Sham levels are given where they lie at the guest, shifted for its images, which can put them outside the gap.", "cells": "The film is modelled by 6 periodic cells, with no surface, which were chosen from 8 for a low energy and a wide gap. First the learned potential PET-MAD-S 1.6 quenched them from the melt at a median rate of about 60 K/ps, with springs to keep hot anions from pairing. r²SCAN, in an earlier build of our DFT code, then aged each by keeping whichever of over 100 local disturbances lowered it, and r²SCAN+rVV10 relaxed it to zero stress. This record uses 2 of them.", "check_against_measurements": "We found no measured energy of solution or charge level to check these against. Ten ions' bonds in silica, two silicate glasses and As₂Se₃ were a mean of 3.7% from those in X-ray absorption, and mostly too long, which missed our mark of 3%. The measured ions have compensating charges nearby, which these lack, and six are in a glass of another composition.", "known_errors": "Cells scatter by a median 0.14 eV, and in 10 trials another seed's first search moved the stablest energy by a mean of 0.15 eV (each about 6% of a typical one), and at worst by 0.65 eV. In cells four times as large, 9 energies at charge +1 moved by a mean of 0.02 eV (about 1%), 16 at +2 by 0.10 eV (2%), and 10 at higher charges by 0.25 eV (5%), and at worst by 0.53 eV. About a tenth of charged sites have a potential that is centred away from the guest, and can be further off. VASP's r²SCAN, at the same structures, differed from 21 energies of solution by a mean of 0.04 eV (1.5%). A search twice as hard found a site over 0.1 eV lower for 16 of 81 charges, and ended that much higher for 3. Real films have rarer and deeper sites, and other defects, than a few small cells do, and their density may differ.", "film_alone": {"atoms_in_a_cell": {"In": 42, "O": 63}, "density_g_per_cm3": 7.13, "r²SCAN_permittivity_at_Γ_as_a_median_of_three_cells": {"static": 15.25, "optical": 4.4}, "gap_at_Γ_eV": {"r²SCAN": 1.14, "r²SCAN+rVV10": 1.1, "PBEsol": 0.56, "HSE06": 2.1, "DD-PBE0": 2.64}}, "definitions": "An energy of solution is that of moving one atom from its own crystal (white (β) Sn, relaxed in each semilocal method on a dense mesh), or from the vacuum, to the lowest site found in a cell. Any electrons go to or from the middle of that method's gap. A real contact sets another Fermi level, and each eV higher adds the charge × 1 eV, so a negative energy needn't mean that the metal dissolves. A charge is the whole cell's, and needn't be the guest's oxidation state. Its images are corrected by Kumagai and Oba's scheme. Charges from 0 to +4 were tried. A learned potential relaxed over 100 starts in a cell, in its voids and its bonds, and at each charge r²SCAN relaxed the lowest few and some others. In cell 1 r²SCAN also started from low sites found there for Pt, Hf and Ge. The guest replaces no atom, so a slow reaction with the film could end lower. A charge has values only if r²SCAN leaves no loose electron, hole or spin in the film in at least half of the cells, though the film's own bonds may take up or give a pair of electrons. A level under 0 or over the gap lies in a band. Two of the film's atoms count as bonded up to 0.33 Å over their covalent radii's sum, unless both are Si, Ge, B or P and they share two or more N, O or C neighbours. A bond is listed as broken or made only if their distance also changes by over 0.5 Å, and a metal's contacts with metals, Si or Ge aren't listed.", "stablest_charge_at_mid-gap": {"r²SCAN": "+4", "r²SCAN+rVV10": "+4", "PBEsol": "+4", "HSE06": "+4", "DD-PBE0": "+4"}, "its_mean_energy_of_solution_eV": {"from_its_crystal": {"r²SCAN+rVV10": -4.53, "PBEsol": -4.51}, "from_the_free_atom": {"r²SCAN": -7.35, "r²SCAN+rVV10": -7.92, "PBEsol": -8.07, "HSE06": -8.17, "DD-PBE0": -8.17}}, "references'_moments_μB": {"the_free_atom": 2.0}, "methods_agree_on": {"the_sign_from_its_crystal": true, "the_sign_from_the_free_atom": true}, "by_charge": {"+4": {"mean_from_its_crystal_eV": {"r²SCAN+rVV10": -4.53, "PBEsol": -4.51}, "mean_from_the_free_atom_eV": {"r²SCAN": -7.35, "r²SCAN+rVV10": -7.92, "PBEsol": -8.07, "HSE06": -8.17, "DD-PBE0": -8.17}, "r²SCAN_lowest_sites": {"cell 1": {"from_its_crystal_eV": -3.5, "charge_correction_in_that_eV": 1.07, "film's_bonds_changed": {"broken": {"In–O": 13}, "made": {"In–O": 11}}, "neighbours_Å": "O 2.03, O 2.03, O 2.06, O 2.07, O 2.09, O 2.21", "guest's_Bader_charge_e": 2.55, "cell's_moment_μB": 0, "atoms_within_3.6_Å_of_the_guest_xyz": "O -1.77 -0.83 0.55; O 1.64 0.81 -0.89; O -0.74 -0.54 -1.85; O 0.50 1.01 1.74; O 0.94 -1.67 0.84; O -1.33 1.75 -0.29; In 2.16 2.18 0.66; In -1.95 -2.54 -0.72; In -0.90 2.69 1.70; In -2.91 0.56 -1.48; In -0.01 0.77 -3.37"}, "cell 2": {"charge_correction_in_that_eV": 1.39, "film's_bonds_changed": {"broken": {"In–O": 10}, "made": {"In–O": 11}}, "neighbours_Å": "O 1.99, O 2.00, O 2.01, O 2.06, O 2.10", "guest's_Bader_charge_e": 2.5, "cell's_moment_μB": 0, "atoms_within_3.6_Å_of_the_guest_xyz": "O -0.86 -1.76 0.33; O 1.74 0.76 0.62; O -1.05 1.41 -0.97; O 0.79 -0.81 -1.72; O -1.12 0.53 1.69; O 1.72 -2.10 0.58; In 2.89 -0.27 -1.02; In 0.11 -2.83 -1.24; In -2.05 2.31 0.81; In -2.45 -1.23 1.75; O 2.22 1.50 -2.01; O -3.36 -0.77 -0.12; In 2.62 -0.61 2.22"}}}}, "charges_with_no_value": {"0": "In r²SCAN an electron lies in the film, away from the guest, in most or all of the cells.", "+1": "In r²SCAN an electron lies in the film, away from the guest, in most or all of the cells.", "+2": "In r²SCAN an electron lies in the film, away from the guest, in most or all of the cells.", "+3": "In r²SCAN an electron lies in the film, away from the guest, in most or all of the cells."}, "notes_on_the_results": {"doubts": ["The search found the cell lower at mid-gap at charge +3, which has no value."]}, "run_times": ["the guest's starting places, by geometry alone, 2 runs: 8 to 9 s each on 4 vCPUs (Intel Xeon).", "relaxations with a learned potential, and not DFT, 20 runs (106 atoms): 5 to 20 s each on one shared H100.", "relaxations at each charge, in r²SCAN at the searches' cutoff, in our DFT code, 2 runs (106 atoms): 2,631 to 3,002 s each on 8 vCPUs (Intel Xeon).", "relaxations at each charge, in r²SCAN at the searches' cutoff, in our DFT code, 3 runs (106 atoms): 1 to 197 s each on 4 vCPUs (AMD EPYC, AMD EPYC 9755, Intel Xeon).", "single points in r²SCAN, then r²SCAN+rVV10, then PBEsol, with the search for lower states, in our DFT code, 4 runs (105 to 106 atoms): 98 to 143 s each on 8 vCPUs (AMD EPYC, AMD EPYC 9755).", "single points in HSE06, then DD-PBE0, with the search for lower states, in our DFT code, 2 runs (105 atoms): 24 to 28 s each on one H200.", "relaxations of the film with the guest taken out, in r²SCAN at the searches' cutoff, in our DFT code, 2 runs (105 atoms): 118 to 510 s each on 4 vCPUs (AMD EPYC 9755).", "single points in r²SCAN, with the search for lower states, in our DFT code, 2 runs (105 atoms): 42 to 64 s each on 8 vCPUs (AMD EPYC 9755).", "single points in HSE06, then DD-PBE0, with the search for lower states, in our DFT code, 2 runs (106 atoms): 27 to 31 s each on one H100.", "the free atom in r²SCAN, in our DFT code (1 atoms): 185 s on 8 vCPUs (AMD EPYC).", "the free atom in r²SCAN+rVV10, in our DFT code (1 atoms): 380 s on 8 vCPUs (AMD EPYC).", "the free atom in PBEsol, in our DFT code (1 atoms): 100 s on 8 vCPUs (AMD EPYC).", "the free atom in HSE06, in our DFT code (1 atoms): 107 s on 8 vCPUs (AMD EPYC).", "the free atom in DD-PBE0, in our DFT code (1 atoms): 369 s on 8 vCPUs (Intel Xeon).", "the guest's own crystal, relaxed in r²SCAN, in our DFT code (4 atoms): 27 s on 8 vCPUs (AMD EPYC).", "the guest's own crystal, relaxed in r²SCAN+rVV10, in our DFT code (4 atoms): 42 s on 8 vCPUs (AMD EPYC).", "the guest's own crystal, relaxed in PBEsol, in our DFT code (4 atoms): 17 s on 8 vCPUs (AMD EPYC)."]}